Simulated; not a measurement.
{"formula": "Zr7As4", "space_group": "C2/m", "property": "relaxed structure and formation energy", "method": {"name": "r²SCAN", "program": "dft", "known_error": "On compounds other than oxides and halides in our tests, it missed measured formation enthalpies by 0.06 eV per atom and volumes by 1.6% on average. Its competing phases and elements may have used any of our builds. Put on one zero, their energies agreed within 0.13 meV per atom in nine of ten, but about one magnetic run in fifty ended in another state."}, "notes": ["A learned potential took the relaxation's first steps, and DFT finished it. No distortion of lower symmetry was looked for, except any that an order of spins or orbitals brings, so the crystal may be unstable against one.", "The hull is built from a list of measured and predicted phases of these elements, in the same method. Most of those were relaxed by a learned potential and then loosely by DFT, which in a few left the potential's cell as it was.", "In our tests the cohesive energies of 22 transition metals missed by 0.4 eV per atom on average, and a compound carries its elements' errors in proportion.", "The states at the Fermi level are averaged over about 0.1 eV.", "A label such as Zr1 counts that element's sites, in the structure's order.", "The formation energy is relative to ω-Zr (lower in r²SCAN than its usual form) and black As (not its usual form)."], "structure": {"cell": {"a": 16.261, "b": 3.703, "c": 15.118, "beta": 104.88}, "sites": [["Zr", "2a", 0, 0, 0], ["Zr", "2d", 0, 0.5, 0.5], ["Zr", "4i", 0.0031, 0, 0.6642], ["Zr", "4i", 0.1793, 0, 0.5435], ["Zr", "4i", 0.1953, 0, 0.3082], ["Zr", "4i", 0.2056, 0, 0.7962], ["Zr", "4i", 0.3384, 0, 0.0325], ["Zr", "4i", 0.4299, 0, 0.8336], ["As", "4i", 0.062, 0, 0.8503], ["As", "4i", 0.1781, 0, 0.1088], ["As", "4i", 0.3698, 0, 0.34], ["As", "4i", 0.3729, 0, 0.6002]], "relaxed_in": "r²SCAN", "before_relaxation": {"source": "a calculated one from the Materials Project", "space_group": "C2/m", "cell": {"a": 16.246, "b": 3.705, "c": 15.136, "beta": 104.9}, "sites": [["Zr", "2a", 0, 0, 0], ["Zr", "2d", 0, 0.5, 0.5], ["Zr", "4i", 0.0028, 0, 0.6639], ["Zr", "4i", 0.1793, 0, 0.5438], ["Zr", "4i", 0.195, 0, 0.3081], ["Zr", "4i", 0.2056, 0, 0.796], ["Zr", "4i", 0.3385, 0, 0.0326], ["Zr", "4i", 0.43, 0, 0.8343], ["As", "4i", 0.062, 0, 0.8503], ["As", "4i", 0.1783, 0, 0.1086], ["As", "4i", 0.37, 0, 0.3399], ["As", "4i", 0.3724, 0, 0.5995]]}}, "values": {"formation_energy_eV_per_atom": -1.126, "energy_above_hull_meV_per_atom": 0, "cohesive_energy_eV_per_atom": 5.79, "band_gap_eV": 0.0, "states_at_fermi_level_per_eV_per_atom": 0.61, "unenhanced_sommerfeld_coefficient_mJ_per_K2_per_mol_of_atoms": 1.43, "density_g_per_cm3": 7.08, "volume_Å3_per_atom": 20.0, "magnetic_order": "none", "dimensions_of_bonding": 3, "is_polar": false, "nearest_neighbours_Å": {"Zr–As": 2.67}, "neighbours": {"Zr1 and Zr2": "4 As at 2.70 to 2.94 Å and 10 Zr at 3.09 to 3.70 Å", "Zr3 and Zr6": "5 As at 2.67 to 2.81 Å and 10 Zr at 3.09 to 3.77 Å", "Zr4": "5 As (4 at 2.81 and 1 at 3.04 Å) and 12 Zr at 3.20 to 3.77 Å", "Zr5": "4 As (2 at 2.71, 1 at 2.75 and 1 at 2.95 Å) and 10 Zr at 3.13 to 3.70 Å", "Zr7": "5 As (2 at 2.78, 2 at 2.79 and 1 at 3.11 Å) and 11 Zr at 3.35 to 3.79 Å", "Zr8": "5 As (2 at 2.80, 2 at 2.84 and 1 at 3.41 Å) and 11 Zr (4 at 3.10 to 3.15 and 7 at 3.54 to 3.79 Å)", "As1": "7 Zr at 2.67 to 2.80 Å", "As2": "9 Zr at 2.77 to 3.11 Å", "As3": "8 Zr at 2.75 to 2.81 Å", "As4": "9 Zr (8 at 2.71 to 3.04 and 1 at 3.41 Å)"}, "lowest_mixture_of_other_formulas": [{"formula": "Zr2As", "space_group": "Pnnm", "share_of_atoms": 0.545, "formation_energy_eV_per_atom": -1.047, "structure_is_by_analogy": true}, {"formula": "Zr3As2", "space_group": "Pnma", "share_of_atoms": 0.455, "formation_energy_eV_per_atom": -1.201, "structure_is_from": "the Materials Project"}], "energy_above_that_mixture_meV_per_atom": -9}, "notes_on_the_results": {"notes": ["Through its 4 to 5 As, each Zr shares a face with 0 to 1 Zr, edges with 8 to 12 Zr, and corners with 12 to 15 Zr (Zr–As–Zr 86 to 144°).", "Learned potentials relaxed some other structures of this formula and put them higher, and DFT didn't calculate them. The nearest is in space group P2_1/c, and is estimated to lie about 60 meV per atom higher.", "The relaxed crystal is itself among the listed phases, one from the Materials Project, and the Materials Project or the COD lists a sample in its space group.", "No lower state came from starting with parallel or opposed spins. The first, coarse run had moments, which died in the relaxation."]}, "run_times": {"relaxation_and_ground_state": ["The learned potential PET-MAD, first guess at the structure, which DFT may not use (22 atoms): 12 s on 4 vCPUs (Intel Xeon).", "r²SCAN single point (22 atoms, 24 k-points, spin-polarised): 31 s on 4 vCPUs (AMD EPYC).", "r²SCAN single point, 15 runs: from 10 s (22 atoms, 80 k-points, light settings) to 1.7 min (22 atoms, 80 k-points, spin-polarised, light settings) on 16 vCPUs, summing to 8.5 min.", "r²SCAN relaxation, 2 runs (22 atoms, 90 k-points, spin-polarised): 85 s (7 steps) and 96 s (8 steps) on 16 vCPUs (AMD EPYC).", "r²SCAN single point with band energies (22 atoms, 144 k-points, bands at 168 k-points): 42 s on 16 vCPUs (AMD EPYC).", "Together these used 3.3 vCPU-hours."]}}